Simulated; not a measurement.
{"formula": "Sc8As3Se4", "space_group": "C2/m", "property": "Bader charges", "method": {"name": "r²SCAN, with Bader's analysis of the density", "program": "our DFT code", "known_error": "In our tests on over 100 crystals, our DFT code's and VASP's mean charges of an element differed by 0.01 e in the median, and by about 0.3 e at most, in perchlorates, where our DFT code's match a calculation with all the electrons."}, "notes": ["Sites are numbered by element in the order of the structure's list, and are given only where an element's atoms differ by 0.05 e or more.", "A Bader charge is not an oxidation state: in a salt it's usually smaller, and in an alloy it also counts how the atoms share the space.", "Our own script averages the atoms' charges, and gives any maximum of the density on a bond between two like atoms of a non-metal or metalloid to those atoms.", "Electrons between the atoms, as in an electride, count as an atom's unless the density has a maximum there."], "structure": {"cell": {"a": 10.821, "b": 10.833, "c": 7.646, "beta": 134.86}, "sites": [["Sc", "4g", 0, 0.2448, 0], ["Sc", "4h", 0, 0.2491, 0.5], ["Sc", "4i", 0.2441, 0, 0.4939], ["Sc", "4i", 0.2461, 0, 0.0001], ["As", "2a", 0, 0, 0], ["As", "4f", 0.25, 0.25, 0.5], ["Se", "2b", 0, 0.5, 0], ["Se", "2d", 0, 0.5, 0.5], ["Se", "4e", 0.25, 0.25, 0]], "relaxed_in": "r²SCAN", "starting_structure": "a calculated one from the Alexandria database"}, "values": {"mean_charges_e": {"Sc": 1.5, "As": -1.92, "Se": -1.56}, "charges_of_unlike_sites_e": {"Sc1": 1.65, "Sc2": 1.45, "Sc3": 1.49, "Sc4": 1.41, "Se1": -1.55, "Se2": -1.49, "Se3": -1.59}, "mean_basin_volumes_Å3": {"Sc": 13.4, "As": 31.1, "Se": 29.2}}, "ground_state": {"method": "r²SCAN", "program": "our DFT code", "energy_above_hull_meV_per_atom": 48, "magnetic_order": "none"}, "run_times": {"this_property": ["Our DFT code, r²SCAN single point with Bader charges (15 atoms, 300 k-points): 26 s on 16 vCPUs (AMD EPYC)."]}}